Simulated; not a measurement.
{"formula": "Ti3NbFe4", "space_group": "P4/mmm", "property": "magnetic moments under pressure", "method": {"name": "r²SCAN, from cells of slightly less and more volume with the shape and atoms relaxed, at 0 K", "program": "dft", "known_error": "In our tests of r²SCAN on three strongly magnetic metals, the net moment's fall with pressure was within 12% of the measured one in two of them, but three times too small in YFe₂, and in 29 crystals whose d ln m/d ln V was 1 or more, another meta-GGA found no magnetic order in half, and typically differed by a factor of two in the rest."}, "notes": ["The remaining notes are on the crystal's structure and ground state.", "r²SCAN puts the magnetic metals Cr, Fe and Co too low in energy beside many of their compounds, so one that has been made can seem unstable, most of all where that element is among its competing phases.", "r²SCAN can give a metal moments that are too large, or that the real one lacks, and can choose the wrong order."], "values": {"log_moment_slope_with_log_volume": 3.49, "hydrostatic_bulk_modulus_GPa": 108}, "structure": {"cell": {"a": 3.023, "c": 12.109}, "sites": [["Ti", "1a", 0, 0, 0], ["Ti", "2g", 0, 0, 0.2467], ["Nb", "1b", 0, 0, 0.5], ["Fe", "2h", 0.5, 0.5, 0.1235], ["Fe", "2h", 0.5, 0.5, 0.3714]], "relaxed_in": "r²SCAN", "starting_structure": "a calculated one from the Alexandria database"}, "ground_state": {"method": "r²SCAN", "program": "dft", "energy_above_hull_meV_per_atom": 58, "magnetic_order": "ferrimagnetic"}, "notes_on_the_results": {"notes": ["With 2% less and more volume (steps of 0.02 in ln V), and the shape and atoms relaxed, in the same magnetic order, the pressure changes by +2.08 and −2.25 GPa, which is a bulk modulus of 108 GPa. Each 1% of volume changes a by 0.34% and c by 0.33%.", "The integral of the spin density's size, which is 1.59 μB per atom, changes by −7.90% when squeezed and by +6.07% when stretched, so d ln m/d ln V is 3.49. The net moment changes by −0.233 and +0.118 μB per formula unit."]}, "run_times": {"this_property": ["r²SCAN relaxation in a fixed cell, 5 runs (8 atoms, 768 k-points, spin-polarised): from 12 s (1 step) to 24 s (4 steps) on 16 vCPUs, summing to 92 s."]}}